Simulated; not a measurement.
{"property": "charge levels of a point defect", "host": "SiGe, ordered as zinc blende (the real alloy is random)", "formula": "SiGe", "space_group": "F-43m", "defect": "Sn on a site of Ge", "symbol": "Sn_Ge", "method": "The defects' values and the gaps are calculated by DFT, and not measured. The main ones are the hybrid HSE06's, with r²SCAN's beside them where those were obtained. The program is the DFT code, a plane-wave PAW code, at 420 eV, with one mean-value k-point in each supercell. In every functional the cell is held at r²SCAN's lattice, and the host's sites and the distances between them are r²SCAN's. At each charge r²SCAN relaxed many starts in the small cell (sites, bonds made or broken, spins and random moves), and the best of those in the main cell. HSE06 then relaxed the best few at the charges that might be stable, with further starts where a carrier might settle on one atom. In the main cell the lowest states' energies add r²SCAN's change from that k-point to a 2×2×2 mesh. Charged cells have Kumagai and Oba's correction (Phys. Rev. B 89, 195205), by our own code, with the static permittivity. Band edges are the perfect crystal's in the same functional, a hybrid's from a coarse mesh plus r²SCAN's change to a fine one, and they aren't shifted to the measured gap. As a check of the size, r²SCAN's lowest structures were relaxed again in the large cell. There is no spin–orbit coupling, dispersion term or vibrational energy. Each run's spin is collinear and fixed. Open shells with no net spin were tried only on dangling bonds in a covalent crystal, or where some moments had turned over by themselves. Holes on separate anions were mostly tried only with parallel spins, so their net spin is undecided.", "known_error": "Against 60 measured levels of pairs, most of them in Si and none a deep one in an oxide, this method's HSE06 missed by 0.09 eV on average and by at most 0.42, so close levels or spins may be in the wrong order, and 14 of the 60 came out metastable or at or beyond a band's edge. Against 18 measured binding energies HSE06 missed by 0.21 eV on average and by at most 0.74, nearly always binding too strongly. Other functionals' values weren't checked against measurements. Levels in wide-gap oxides and nitrides are probably less sure, since they move with the share of exact exchange. The large cell moved about 95% of r²SCAN's levels and bindings by 0.09 eV or less, though it tends to move a layered host's further. Searching 61 defects again, with three times the random moves, found a lower state in HSE06 for 5 of them, by 0.2 to 0.5 eV, and at 7 of 183 stable charges.", "definitions": "Each charge has the lowest sites, shape and spin that were found for it, so a level may join states on unlike sites. Levels are thermodynamic. Stable charges, structures and unlabelled values are HSE06's. A level at or just beyond an edge is of a localised state, and may lie inside the real gap, above all where HSE06's is too narrow. Another functional's values are for the same charges, from its own valence band, and may lie outside its own gap. They're left out where no such state was obtained in it, or its lowest isn't counted. A state isn't counted if a carrier has over 30% of its weight spread on the far half of the atoms, so shallow, hydrogen-like levels are missing, and such a donor or acceptor shows as charged across the gap. Nor is one in which the host breaks down at an extreme charge, by joining its anions with more holes than the parts bring or by further atoms leaving their sites, though most that have a milder charge's shape do count, as do most pairs with v_O at +2. Such states weren't searched in full. A state's energy is its cell's less the perfect cell's, with its electrons exchanged at the valence band's top and no reservoir for its atoms. Its nearest atoms are in Å from its middle. An atom's moment is the spin in its share of the cell, which can be a neighbour's dangling bond's. A small v is a vacancy.", "notes_with_values_in_HSE06_unless_they_name_another_method": ["Some of these results are doubtful; see the notes after them."], "band_gap_eV": {"HSE06": 1.1, "r2SCAN": 0.77}, "stable_charges_in_HSE06": [0], "charge_transition_levels": [], "states": [{"method": "HSE06, with r²SCAN's change to the finer mesh in its energy", "charge": 0, "stable_for_fermi_levels_eV": [0.0, 1.1], "net_spin_μB": 0, "structure": "One Sn lies on a 4-fold site of Ge, with 4 Si at 2.54 Å.", "energy_eV": {"HSE06": -1731.98}, "of_which_Kumagai_Oba_correction_eV": 0, "nearest_atoms": ["Sn 0.00 0.00 0.00", "Si 1.46 1.46 1.46", "Si 1.46 -1.46 -1.46", "Si -1.46 -1.46 1.46", "Si -1.47 1.47 -1.47"]}], "search": {"charges_tried": [-2, -1, 0, 1, 2], "r2SCAN_relaxations_in_the_small_cell": 147, "r2SCAN_relaxations_in_the_main_cell": 6, "HSE06_relaxations": 1}, "host_crystal": {"lattice": "relaxed in r²SCAN", "primitive_cell_Å": ["2.7725 -2.7725 0.0000", "-2.7725 0.0000 -2.7724", "2.7725 2.7725 0.0000"], "atoms_Å": ["Ge 2.7725 2.7725 0.0000", "Si 1.3863 -1.3863 -1.3862"], "static_permittivity_in_r2SCAN_xx_yy_zz": [13.0, 13.0, 13.0], "supercells": {"small": {"atoms": 64, "nearest_image_Å": 11.1}, "main": {"atoms": 216, "nearest_image_Å": 16.6, "matrix": [[3, 6, 3], [3, 0, 3], [3, 0, -3]], "k_point": [0.23, -0.23, -0.25]}, "large": {"atoms": 512, "nearest_image_Å": 22.2}}}, "notes_on_the_results": {"notes_with_values_in_HSE06_unless_they_name_another_method": ["Sn_Ge(0) is metastable: in r²SCAN the same atoms are 0.19 eV lower as another defect, which isn't counted and wasn't itself searched. There: One Si lies on a 4-fold site of Ge, with 3 Si at 2.35 Å and 1 Sn at 2.54 Å. One Sn lies on a 4-fold site of Si, with 1 Si at 2.54 Å and 3 Ge at 2.58 Å. Those two atoms are 2.54 Å apart."]}, "run_times": ["search of many r²SCAN relaxations, four at a time, in the small cell, 5 runs (64 atoms): 304 to 869 s each on 16 vCPUs (AMD EPYC).", "r²SCAN relaxation, in the main cell, 7 runs: 5 to 8 s each on one H100.", "HSE06 band edges, in the primitive cell (2 atoms): 12 s on 32 vCPUs (AMD EPYC).", "r²SCAN band edges, in the primitive cell, 2 runs (2 atoms): 7 to 19 s each on 32 vCPUs (AMD EPYC).", "HSE06 relaxation, in the main cell, 2 runs: 10 to 12 s each on one H100.", "r²SCAN single point, in the main cell on 2×2×2 k-points, 3 runs: 7 s each on one H100.", "r²SCAN single point, in the main cell: 5 s on one H100.", "r²SCAN relaxation, in the large cell, 2 runs: 13 s each on one H100."]}